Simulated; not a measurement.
{"formula": "CeVO4", "space_group": "I4_1/amd", "property": "relaxed structure and ground state", "method": {"name": "optB86b-vdW", "program": "VASP 6.6.1", "in_general": "The crystal is relaxed with density functional theory in VASP, a plane-wave PAW code, using optB86b-vdW, a nonlocal van der Waals functional, with spin. DFT starts from a learned potential's guess (PET-MAD or PET-OMat) where that lies near the starting structure, and from the starting structure too where the guess goes far. A few collinear magnetic orders are tried wherever a moment survives, and the relaxation keeps the starting symmetry unless such an order lowers it. All this is at 0 K, for perfectly ordered crystals, without zero-point energy, spin–orbit coupling or a Hubbard U. VASP gives the energies, forces and stresses, and our own optimiser moves the atoms and the cell, with the stress corrected for the finite cutoff.", "caveats": ["This functional's exchange is a GGA's, which makes a magnetic insulator's gap far too narrow, or closes it. In our test rev-vdW-DF2 gave NiCl₂ 1.0 eV, where HSE06 gave 4.2.", "A partly filled f shell can have several states, which VASP didn't search, so this one may not be the lowest. We haven't tested this functional against measurements on such crystals.", "The ground state's runs didn't search the filling of the open d or f shell, so a state of lower energy, perhaps with a gap, may have been missed."]}, "notes": ["Ce's 4f electrons are in the valence. Functionals often place such levels poorly, and we haven't tested optB86b-vdW on them.", "This functional's exchange is a GGA's, which makes a magnetic insulator's gap far too narrow, or closes it. In our test rev-vdW-DF2 gave NiCl₂ 1.0 eV, where HSE06 gave 4.2.", "A partly filled f shell can have several states, which VASP didn't search, so this one may not be the lowest. We haven't tested this functional against measurements on such crystals."], "values": {"volume_Å3_per_atom": 14.36, "density_g_per_cm3": 4.92, "formation_energy_eV_per_atom": -3.119, "band_gap_eV": 0.0, "magnetic_order": "ferromagnetic", "net_spin_moment_μB_per_formula_unit": 1.0, "largest_atomic_spin_moment_μB": 0.72}, "structure": {"origin_choice": 2, "cell": {"a": 7.308, "c": 6.452}, "sites": [["Ce", "4a", 0, 0.75, 0.125], ["V", "4b", 0, 0.25, 0.375], ["O", "16h", 0, 0.0677, 0.2038]], "relaxed_in": "optB86b-vdW", "starting_structure": "a measured one from the Crystallography Open Database", "before_relaxation": {"space_group": "I4_1/amd", "origin_choice": 2, "cell": {"a": 7.383, "c": 6.485}, "sites": [["Ce", "4a", 0, 0.75, 0.125], ["V", "4b", 0, 0.25, 0.375], ["O", "16h", 0, 0.0717, 0.2066]]}}, "measured": ["Measured at an unlisted temperature: a = 7.383 Å and c = 6.485 Å (Zeitschrift für Naturforschung B 45, 598, 1990; COD 7223689). The relaxed volume is 2.5% smaller. In the measured cell, the relaxed fractional coordinates put every atom within 0.04 Å of its measured place."], "notes_on_the_results": {"notes": ["Relaxed CeVO₄: space group I4_1/amd, 12 atoms in the primitive cell, 14.36 Å³ per atom, 4.92 g/cm³", "Neighbours: Ce has 8 O (4 at 2.38 and 4 at 2.50 Å) [distorted CeO₈ triangular dodecahedron]. V has 4 O at 1.73 Å [VO₄ tetrahedron, angles 101 to 114°]. O has 1 V at 1.73 Å and 2 Ce at 2.38 and 2.50 Å. The shortest Ce–V distance is 3.23 Å, Ce–Ce 3.99 Å and V–V 3.99 Å.", "Formation energy: −3.119 eV per atom, from fcc Ce (space group Fm-3m), bcc V (space group Im-3m) and O₂ molecules.", "Magnetism: ferromagnetic, with a net moment of 1.00 μB per formula unit (μ₀M = 0.135 T). The moments within atomic spheres, whose radii are about 0.4 of each atom's shortest bond and so grow with it, are Ce 0.72, V 0.18 μB.", "This is the lowest state found from 17 collinear starts. On the structure relaxed from parallel spins, rougher runs with fewer k-points give the states these energies in meV per Ce, by the share of Ce–Ce pairs that are opposed: parallel, 0; 1/4 at 3.99 Å and half at 6.09 Å (no moment on V), +28; half at 3.99 Å and half at 6.09 Å (0.1 μB on V), +37; 3/4 at 3.99 Å and half at 6.09 Å (0.1 μB on V), +47. With each relaxed and with the full k-points, the best other state lies 27 meV per Ce higher. The list leaves out further states, from +49 up.", "The V ions lie on a symmetry axis with their d level partly filled. Uniform strains that split it led to no clearly lower state, but no run started from a Jahn–Teller distortion that alternates from ion to ion. So optB86b-vdW could have missed a gap that needs such a distortion, or an order of the orbitals or charges.", "Band gap (optB86b-vdW): none, so it is a metal. The density of states at the Fermi level, averaged over about 0.1 eV, is 1.00 per eV per atom. Its spin polarisation is 100%, in favour of the majority spin. It is a half-metal: the minority spin has a gap of 3.22 eV, with the Fermi level 3.09 eV above the gap's lower edge."]}, "run_times": {"this_calculation": ["VASP, optB86b-vdW single point, 14 runs (12 atoms): from 73 s (3×3×3 k-mesh, spin-polarised, light settings) to 6.5 min (256 k-points, spin-polarised) on 16 vCPUs, summing to 33 min.", "VASP, optB86b-vdW single point, 9 runs (24 atoms, spin-polarised): from 6.5 min (36 k-points, light settings) to 96 min (64 k-points, light settings) on 32 vCPUs, summing to 6.8 h.", "The learned potential PET-OMat, finite-difference Hessian to precondition DFT's relaxation, 4 runs: from 8 s (12 atoms) to 14 s (24 atoms) on 4 vCPUs, summing to 42 s.", "VASP, optB86b-vdW relaxation, 3 runs (12 atoms, spin-polarised): from 9.5 min (5×5×5 k-mesh, 4 steps) to 16 min (256 k-points, 3 steps) on 16 vCPUs, summing to 38 min.", "VASP, optB86b-vdW relaxation (24 atoms, 128 k-points, spin-polarised, 3 steps): 4.1 h on 32 vCPUs (AMD EPYC).", "VASP, optB86b-vdW single point with band energies (12 atoms, 256 k-points, bands at 117 k-points, spin-polarised): 13 min on 16 vCPUs (AMD EPYC).", "Together these used 372 vCPU-hours."]}}